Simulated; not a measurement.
{"formula": "Ba4Bi2O9", "space_group": "P-1", "property": "lattice thermal conductivity", "of": {"temperature_K": 600}, "method": {"name": "the phonons' Boltzmann equation by relaxation times, with three-phonon and isotope scattering, and wave-like tunnelling between branches, on forces from r²SCAN", "program": "The DFT code and phono3py 4.13, with our own scripts for the force constants", "known_error": "In our tests near 300 K, some in PBEsol, crystals that were too anharmonic for this method or had imaginary modes came out at 0.3 to 4 times the measured value."}, "notes": ["The crystal is taken as perfectly ordered, and any mixing of its elements on one kind of site, as in a solid solution, would usually lower the conductivity, and greatly if their masses differ widely.", "An element's sites are numbered in the order in which the structure lists them.", "Wavevectors q are in the reciprocal axes of the conventional cell.", "The vibrations are calculated without spin–orbit coupling, which can shift them with such heavy atoms.", "The remaining notes are on the crystal's structure and ground state.", "The gap in r²SCAN is typically 20 to 30% too narrow, by our tests."], "caution": "Some of these results are doubtful; see the notes after them.", "structure": {"cell": {"a": 6.242, "b": 8.797, "c": 11.012, "alpha": 113.94, "beta": 105.86, "gamma": 90.93}, "sites": [["Ba", "2i", 0.151, 0.3879, 0.3097], ["Ba", "2i", 0.1507, 0.9104, 0.3111], ["Ba", "2i", 0.3263, 0.3265, 0.6594], ["Ba", "2i", 0.4948, 0.7435, 0.9952], ["Bi", "1a", 0, 0, 0], ["Bi", "1c", 0, 0.5, 0], ["Bi", "2i", 0.3484, 0.8445, 0.6771], ["O", "2i", 0.0547, 0.7604, 1.0048], ["O", "2i", 0.0675, 0.8115, 0.5141], ["O", "2i", 0.1261, 0.9347, 0.8263], ["O", "2i", 0.2238, 0.425, 0.8883], ["O", "2i", 0.2553, 0.5732, 0.1871], ["O", "2i", 0.2858, 0.6229, 0.687], ["O", "2i", 0.3267, 0.112, 0.1364], ["O", "2i", 0.4318, 0.2324, 0.4375], ["O", "2i", 0.4349, 0.0906, 0.7291]], "relaxed_in": "r²SCAN", "starting_structure": "a guess, made by putting other elements into another crystal's structure, and relaxing or resizing it with learned potentials"}, "values": {"conductivity_W_per_m_K": null}, "ground_state": {"method": "r²SCAN", "program": "dft", "energy_above_hull_meV_per_atom": 0, "magnetic_order": "none"}, "notes_on_the_results": {"notes": ["The conductivity isn't settled, since the fitted force constants give imaginary phonons, among them one of 17i cm⁻¹ at q = (1/2, 1/2, 0) (in the Brillouin zone of P-1), with 49% of its kinetic energy on Ba (23% on Ba1 and 11% on Ba2), 41% on O (19% on O2) and 10% on Bi, so the crystal may be unstable at 0 K in this method, though the error from the fit or the k-points can be as large in a soft mode.", "With the imaginary modes simply left out, phono3py gives 0.69 W/(m K) at 600 K, as a mean over directions, with principal values from 0.61 to 0.75. That is by relaxation times and tunnelling, and without four-phonon scattering. It may be far off, and counts as no value. In our test in DFT, five real crystals with modes of up to 110i cm⁻¹ came out at 0.3 to 1.9 times their measured conductivities.", "Its harmonic spectrum, by frozen waves, leaves it unsettled whether any mode is imaginary. The lowest came out at 11i cm⁻¹ at q = (1/2, 1/2, 0)."]}, "run_times": {"this_property": ["Drawing of randomly displaced supercells: 6 s on 4 vCPUs (AMD EPYC).", "r²SCAN single point, 146 runs: from 8 s (90 atoms, 3 k-points) to 2.3 min (150 atoms, 9 k-points) on 16 vCPUs, summing to 1.7 h.", "r²SCAN DFPT permittivity and Born charges with their ground state (30 atoms, 48 k-points, further k-points of its own for the field's response): 2.6 min on 16 vCPUs (Intel Xeon).", "phono3py, harmonic phonons, after a fit of force constants to given forces (30 atoms, 175 q-points): 24 min on 32 vCPUs (AMD EPYC).", "phono3py, phonon Boltzmann transport by relaxation times with three-phonon scattering, after a fit of force constants to given forces (30 atoms, 175 q-points): 23 min on 32 vCPUs (AMD EPYC).", "Together these used 53 vCPU-hours."]}}